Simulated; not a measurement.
{"subject": "A step of wet etching: the Si–Si bond of SiH₂(SiH₃)–SiH₃, attacked in water by OH⁻ with N(CH₃)₄⁺, with 3 further water molecules", "context": "The cluster is a free molecule that stands for one site of silicon, with no lattice to hold it. The etchant is met in concentrated TMAH. Clusters and etchants are crossed systematically, so this needn't be a workable etch, and one step's rate isn't a film's etch rate.", "cluster_smiles": "[SiH3][SiH2:1][SiH3:2]", "etchant_smiles": "[OH-:3].C[N+](C)(C)C", "numbered_atoms": "1 is the centre, 2 leaves it, and 3 or an atom like it attacks. Protons on N, O, S and halogens are free to move, so the names are of the starting forms.", "total_charge": 0, "method": {"search": "A learned potential (OrbMol-v2), with a correction for the solvent that we fitted to DFT, searched at random for the complexes, intermediates and saddles, with protons passing directly or by way of the other molecules. It kept only paths on which the named etchant breaks the named bond, though a water may bind the centre too, and which leave the cluster's other bonds whole. So an attack by another of the molecules, on another bond or on a capping group may be faster. Most of that search ran on a quicker network that we taught to copy the potential, which then refined the lowest. All structures are closed shells, so no path by way of radicals, or of the solid's own electrons and holes, was searched.", "structures_and_vibrations": "B3LYP-D4 in PySCF, in a C-PCM continuum of water with SMD's radii (but at least 2 Å for metals), then converged the lowest candidates, followed each saddle downhill to both its ends by relaxations in short steps, and gave the vibrations, by differences of its forces. Its basis is def2-SVP on H to F, and def2-TZVP on heavier atoms without the main groups' f functions, with diffuse functions on N, chalcogens and halogens. Every structure, vibration and energy here is from DFT or beyond. ", "energies": "Final energies are single points by PySCF, in the def2-TZVPD basis with density fitting, in SMD's continuum of water at 25 °C, with SMD18's radii for Br and I and at least 2 Å for each metal. Elements past Kr have def2's scalar-relativistic core potentials, and there is no other relativity, no spin–orbit coupling and no counterpoise correction. The second continuum is C-PCM, with 1.2 times the van der Waals radii (1.32 Å for H, and at least 2.4 Å for metals) and no surface tensions. The values in a vacuum are on the same structures. There most ions with two or more negative charges don't bind their last electrons, which only the basis holds in. CCSD(T) is a composite estimate of its basis limit in a vacuum, with ωB97M-V's solvation energy added: Hartree–Fock in quadruple zeta, MP2's correlation extrapolated from triple and quadruple zeta (both by PySCF), and Psi4's DLPNO-CCSD(T) less its local MP2 in triple zeta, with its normal cut-offs, but for a tight one on pairs and looser ones on triples. The bases are jun-cc-pV(n+d)Z for H, B to F and Al to Cl, cc-pwCVnZ for the d block, and aug-cc-pwCVnZ less its highest diffuse shell for the heavier p block, with core potentials from Cu on. The d block's outer cores and the heavier p block's d shells are correlated, and other cores are frozen. On 14 small reactions of ours, the local approximation was 0.014 eV (0.6% of their mean size) from canonical CCSD(T) on average, and at most 0.04 eV (3%), and bound every complex a little too weakly.", "charges_and_bond_orders": "Charges, Wiberg's bond orders (both in intrinsic atomic orbitals) and frontier levels are ωB97M-V's in SMD. Atoms are numbered by their lines in that point's own structure, and angles are in degrees.", "free_energies": "A free energy adds to each method's energy the zero-point and thermal terms of a rigid rotor and harmonic oscillator, with Grimme's free-rotor entropy for soft modes, at 1 mol/L. Each state is the lowest arrangement that was found for it, with no symmetry number or entropy of conformers, so values are for one bond. Changes of conformer and of hydrogen bonds, the moves of protons away from an intermediate's centre or within the reactants' and products' complexes, and a metal's uptake of water are all taken to be fast.", "barriers_and_rates": "The barrier is the largest rise in free energy along the path, from the separate reactants, their complex, or any intermediate that is reached before that rise's top. B3LYP-D4, with estimated thermal terms, judges which minima off the path are so reached. But where such a minimum seemed deep enough to raise the barrier, and its way in lay within about 30 kJ/mol of that top, ωB97M-V at 25 °C settles it for all methods. Every method's barrier is along the path that is lowest by ωB97M-V, which needn't be its own lowest. Rates are Eyring's, with no tunnelling or recrossing. The continuum is that of pure water at 25 °C at every temperature, which is a rough stand-in for a hot or concentrated bath, and its own entropy is counted in the energy. Bringing molecules together costs a gas's entropy here, so a barrier from the separate reactants probably grows too fast with temperature, by roughly 15 kJ/mol in 100 K, and these rates give no reliable activation energy."}, "known_errors": "These calculations missed their check against measurements, in every method. On 31 measured rates of molecules in water, ωB97M-V's barriers are 13 kJ/mol (17%) off on average, which is over a hundredfold in rate. It orders 49 of 53 clearly different pairs of molecules' rates rightly, but its differences are about as far off as the measured ones are large. Against 19 etch rates of Si, Ge and their compounds, each taken as one site's barrier, it's 27 kJ/mol (30%) off, and orders only 16 of 21 clear pairs rightly, so it doesn't predict selectivities. Its 22 activation energies are 30 kJ/mol (51%) too low on average. No molecule tested an oxidation, fluoride's attack on Si, or any bond of Si or Ge but Si–O, and nothing tested HfO₂, ZrO₂, a low-k film or any III–V compound but AlN. For Si–Si and Si–H bonds, ωB97M-V's barriers are 4 kJ/mol (5%) off on average against five etch rates of silicon, in baths with no oxidant. Water's own path also runs in such a bath, so a barrier above water's doesn't mean that this etchant slows the step. In our own tests, three new searches in place of the one, with an earlier and less thorough way of following them up, moved 102 barriers by 4 kJ/mol (6%) on average, 13 of them by over 10, and by at most 26. Converging and vibrating the structures again in a triple-zeta basis on every atom moved 21 smaller cases' barriers by 1.2 kJ/mol (1.4%) on average, and by at most 4. The forces leave out the grid's response. Adding it, on a finer grid, moved 34 structures' free energies by 0.3 kJ/mol on average (0.4% of a typical barrier), and by at most 3.", "separate_reactants": {"about": "The zero of every level is the cluster alone at 1 mol/L, and the etchant together with its waters at 1 mol/L, each in the continuum. That leaves out the coming together of C₄H₁₂N⁺ and OH⁻ from a dilute bath, whose free energy is +6 kJ/mol by ωB97M-V at 1 mol/L, from three waters round each.", "cluster": {"centre": "Si2", "centre's_charge": 0.2, "centre's_neighbours": [{"atoms": "Si2–Si3", "group": "SiH₃, which leaves", "length_ang": 2.348, "bond_order": 1.01, "charge": 0.4}, {"atoms": "Si2–Si1", "group": "SiH₃", "length_ang": 2.347, "bond_order": 1.01, "charge": 0.4, "angle_from_the_leaving_atom": 111}, {"atoms": "Si2–H7", "group": "H", "length_ang": 1.489, "bond_order": 0.96, "charge": -0.11, "angle_from_the_leaving_atom": 110}, {"atoms": "Si2–H8", "group": "H", "length_ang": 1.489, "bond_order": 0.96, "charge": -0.11, "angle_from_the_leaving_atom": 110}], "highest_filled_eV": -9.796, "lowest_empty_eV": 1.121}, "etchant_with_its_waters": {"molecules": "C₄H₁₂N⁺ + OH⁻ + 3 H₂O", "highest_filled_eV": -9.823}}, "mechanism": "associative: the centre takes a new group, and the bond breaks afterwards", "lowest_path_found": [{"point": "the reactants' complex", "molecules": "C₄H₁₂N⁺ + Si₃H₈ + OH⁻ + 3 H₂O", "free_energy_at_25_C_kJ_per_mol": {"ωB97M-V": 30.3, "PBE0-D3(BJ)": 28.4, "r²SCAN-D4": 32.2, "LC-ωPBE-D3(BJ)": 28.5, "ωB97M-V in C-PCM": 40.2}, "energy_without_thermal_terms_by_ωB97M-V_kJ_per_mol": -22.6, "centre": "Si2", "centre's_charge": 0.19, "centre's_neighbours": [{"atoms": "Si2–Si3", "group": "SiH₃, which leaves", "length_ang": 2.347, "bond_order": 1.01, "charge": 0.4}, {"atoms": "Si2–Si1", "group": "SiH₃", "length_ang": 2.348, "bond_order": 1.01, "charge": 0.39, "angle_from_the_leaving_atom": 110}, {"atoms": "Si2–H16", "group": "H", "length_ang": 1.489, "bond_order": 0.96, "charge": -0.1, "angle_from_the_leaving_atom": 110}, {"atoms": "Si2–H17", "group": "H", "length_ang": 1.489, "bond_order": 0.96, "charge": -0.12, "angle_from_the_leaving_atom": 110}], "imaginary_modes_counted_as_real_per_cm": ["38i", "9i"]}, {"point": "saddle 1", "what": "Between the two ends of its descents, Si2–O4 forms.", "unstable_mode_per_cm": "92i", "that_mode_mostly_changes": ["Si2–O4"], "free_energy_at_25_C_kJ_per_mol": {"ωB97M-V": 45.8, "PBE0-D3(BJ)": 50.2, "r²SCAN-D4": 49.4, "LC-ωPBE-D3(BJ)": 52.8, "ωB97M-V in C-PCM": 36.1}, "energy_without_thermal_terms_by_ωB97M-V_kJ_per_mol": -20.8, "centre": "Si2", "centre's_charge": 0.29, "centre's_neighbours": [{"atoms": "Si2–Si3", "group": "SiH₃, which leaves", "length_ang": 2.342, "bond_order": 0.99, "charge": 0.37}, {"atoms": "Si2–Si1", "group": "SiH₃", "length_ang": 2.341, "bond_order": 0.99, "charge": 0.38, "angle_from_the_leaving_atom": 115}, {"atoms": "Si2–O4", "group": "OH", "length_ang": 2.234, "bond_order": 0.19, "charge": -0.9, "hydrogen_bonds_accepted": 2, "angle_from_the_leaving_atom": 83}, {"atoms": "Si2–H16", "group": "H", "length_ang": 1.485, "bond_order": 0.93, "charge": -0.14, "angle_from_the_leaving_atom": 119}, {"atoms": "Si2–H17", "group": "H", "length_ang": 1.539, "bond_order": 0.83, "charge": -0.24, "angle_from_the_leaving_atom": 99}]}, {"point": "intermediate 1", "what": "an adduct", "molecules": "C₄H₁₂N⁺ + Si₃H₉O⁻ + 3 H₂O", "free_energy_at_25_C_kJ_per_mol": {"ωB97M-V": 27.1, "PBE0-D3(BJ)": 30.5, "r²SCAN-D4": 32.8, "LC-ωPBE-D3(BJ)": 38.1, "ωB97M-V in C-PCM": 16.4}, "energy_without_thermal_terms_by_ωB97M-V_kJ_per_mol": -35.4, "centre": "Si2", "centre's_charge": 0.53, "centre's_neighbours": [{"atoms": "Si2–Si3", "group": "SiH₃, which leaves", "length_ang": 2.347, "bond_order": 0.96, "charge": 0.31}, {"atoms": "Si2–Si1", "group": "SiH₃", "length_ang": 2.533, "bond_order": 0.75, "charge": 0.13, "angle_from_the_leaving_atom": 88}, {"atoms": "Si2–O4", "group": "OH", "length_ang": 1.861, "bond_order": 0.39, "charge": -0.88, "hydrogen_bonds_accepted": 2, "angle_from_the_leaving_atom": 96}, {"atoms": "Si2–H16", "group": "H", "length_ang": 1.492, "bond_order": 0.88, "charge": -0.19, "angle_from_the_leaving_atom": 121}, {"atoms": "Si2–H17", "group": "H", "length_ang": 1.496, "bond_order": 0.89, "charge": -0.17, "angle_from_the_leaving_atom": 118}]}, {"point": "held point 1", "what": "No lower saddle was found for this part, in which Si2–Si3 breaks. In its place this is the structure relaxed with Si2–Si3 held apart, from which DFT falls to the bonded side when it's let go.", "force_left_on_that_bond_eV_per_ang": 0.13, "free_energy_at_25_C_kJ_per_mol": {"ωB97M-V": 44.5, "PBE0-D3(BJ)": 59.7, "r²SCAN-D4": 59.7, "LC-ωPBE-D3(BJ)": 69.4, "ωB97M-V in C-PCM": 38.1}, "energy_without_thermal_terms_by_ωB97M-V_kJ_per_mol": -12.8, "centre": "Si2", "centre's_charge": 0.83, "centre's_neighbours": [{"atoms": "Si2–Si3", "group": "SiH₃, which leaves", "length_ang": 4.216, "bond_order": 0.05, "charge": -0.38}, {"atoms": "Si2–Si1", "group": "SiH₃", "length_ang": 2.36, "bond_order": 0.97, "charge": 0.32, "angle_from_the_leaving_atom": 63}, {"atoms": "Si2–O4", "group": "OH", "length_ang": 1.669, "bond_order": 0.73, "charge": -0.9, "hydrogen_bonds_accepted": 1, "angle_from_the_leaving_atom": 169}, {"atoms": "Si2–H16", "group": "H", "length_ang": 1.486, "bond_order": 0.92, "charge": -0.16, "angle_from_the_leaving_atom": 83}, {"atoms": "Si2–H17", "group": "H", "length_ang": 1.486, "bond_order": 0.91, "charge": -0.17, "angle_from_the_leaving_atom": 68}], "other_imaginary_modes_counted_as_real_per_cm": ["10i"]}, {"point": "intermediate 2", "what": "an intermediate with the bond broken and a new group on the centre", "molecules": "C₄H₁₂N⁺ + Si₂H₆O + SiH₃⁻ + 3 H₂O", "free_energy_at_25_C_kJ_per_mol": {"ωB97M-V": 31.2, "PBE0-D3(BJ)": 38.7, "r²SCAN-D4": 38.1, "LC-ωPBE-D3(BJ)": 49.5, "ωB97M-V in C-PCM": 22.8}, "energy_without_thermal_terms_by_ωB97M-V_kJ_per_mol": -24.9, "centre": "Si2", "centre's_charge": 0.82, "centre's_neighbours": [{"atoms": "Si2–Si3", "group": "SiH₃, which leaves", "length_ang": 4.129, "bond_order": 0, "charge": -0.22}, {"atoms": "Si2–Si1", "group": "SiH₃", "length_ang": 2.352, "bond_order": 0.97, "charge": 0.34, "angle_from_the_leaving_atom": 68}, {"atoms": "Si2–O4", "group": "OH", "length_ang": 1.664, "bond_order": 0.75, "charge": -0.89, "hydrogen_bonds_accepted": 2, "angle_from_the_leaving_atom": 45}, {"atoms": "Si2–H16", "group": "H", "length_ang": 1.488, "bond_order": 0.91, "charge": -0.16, "angle_from_the_leaving_atom": 119}, {"atoms": "Si2–H17", "group": "H", "length_ang": 1.488, "bond_order": 0.92, "charge": -0.17, "angle_from_the_leaving_atom": 132}]}, {"point": "saddle 2", "what": "Between the two ends of its descents, H21 moves from O4 to Si3.", "unstable_mode_per_cm": "812i", "that_mode_mostly_changes": ["O4–H21", "Si3–H21"], "free_energy_at_25_C_kJ_per_mol": {"ωB97M-V": 26.0, "PBE0-D3(BJ)": 30.5, "r²SCAN-D4": 25.4, "LC-ωPBE-D3(BJ)": 41.5, "ωB97M-V in C-PCM": 17.3}, "energy_without_thermal_terms_by_ωB97M-V_kJ_per_mol": -17.5, "note": "By ωB97M-V, with the thermal terms, it lies under a neighbouring minimum, and so is no barrier from that side.", "centre": "Si2", "centre's_charge": 0.83, "centre's_neighbours": [{"atoms": "Si2–Si3", "group": "SiH₃, which leaves", "length_ang": 4.073, "bond_order": 0, "charge": -0.09}, {"atoms": "Si2–Si1", "group": "SiH₃", "length_ang": 2.356, "bond_order": 0.97, "charge": 0.32, "angle_from_the_leaving_atom": 69}, {"atoms": "Si2–O4", "group": "OH", "length_ang": 1.649, "bond_order": 0.79, "charge": -0.93, "hydrogen_bonds_accepted": 2, "angle_from_the_leaving_atom": 43}, {"atoms": "Si2–H16", "group": "H", "length_ang": 1.491, "bond_order": 0.91, "charge": -0.17, "angle_from_the_leaving_atom": 126}, {"atoms": "Si2–H17", "group": "H", "length_ang": 1.491, "bond_order": 0.9, "charge": -0.18, "angle_from_the_leaving_atom": 125}], "other_changing_bonds": [{"atoms": "Si3–H21", "length_ang": 1.918, "bond_order": 0.46}, {"atoms": "O4–H21", "length_ang": 1.163, "bond_order": 0.46}]}, {"point": "the products' complex", "molecules": "C₄H₁₂N⁺ + Si₂H₅O⁻ + SiH₄ + 3 H₂O", "free_energy_at_25_C_kJ_per_mol": {"ωB97M-V": -72.1, "PBE0-D3(BJ)": -51.0, "r²SCAN-D4": -61.7, "LC-ωPBE-D3(BJ)": -57.3, "ωB97M-V in C-PCM": -80.6}, "energy_without_thermal_terms_by_ωB97M-V_kJ_per_mol": -122.3, "centre": "Si2", "centre's_charge": 0.87, "centre's_neighbours": [{"atoms": "Si2–Si3", "group": "SiH₄, which leaves", "length_ang": 4.203, "bond_order": 0, "charge": 0.57}, {"atoms": "Si2–Si1", "group": "SiH₃", "length_ang": 2.364, "bond_order": 0.94, "charge": 0.29}, {"atoms": "Si2–O11", "group": "O", "length_ang": 1.607, "bond_order": 0.93, "charge": -1.06, "hydrogen_bonds_accepted": 2}, {"atoms": "Si2–H16", "group": "H", "length_ang": 1.5, "bond_order": 0.86, "charge": -0.22}, {"atoms": "Si2–H17", "group": "H", "length_ang": 1.502, "bond_order": 0.87, "charge": -0.2}], "imaginary_modes_counted_as_real_per_cm": ["25i", "7i"]}], "barrier": {"at_25_C_kJ_per_mol": {"ωB97M-V": 45.8, "PBE0-D3(BJ)": 59.7, "r²SCAN-D4": 59.7, "LC-ωPBE-D3(BJ)": 69.4, "ωB97M-V in C-PCM": 40.2}, "range_over_the_methods_kJ_per_mol": 29.2, "that_range_as_percent_of_ωB97M-V's_barrier": 64, "by_ωB97M-V_it_runs": "from the separate reactants to saddle 1", "its_parts_by_ωB97M-V_kJ_per_mol": {"energy_in_a_vacuum": -93.2, "the_continuum": 72.4, "zero_point_energy": 12.1, "thermal_enthalpy": -1.8, "minus_T_times_entropy": 56.3}, "the_same_rise_by_the_structures'_B3LYP-D4_kJ_per_mol": 59.8}, "rates": [{"celsius": 25, "barrier_by_ωB97M-V_kJ_per_mol": 45.8, "log10_of_the_rate_per_second_with_1_mol_per_L_of_etchant_with_its_parts_together": {"ωB97M-V": 4.8, "PBE0-D3(BJ)": 2.3, "r²SCAN-D4": 2.3, "LC-ωPBE-D3(BJ)": 0.6, "ωB97M-V in C-PCM": 5.8}}, {"celsius": 80, "barrier_by_ωB97M-V_kJ_per_mol": 56.4, "log10_of_the_rate_per_second_with_1_mol_per_L_of_etchant_with_its_parts_together": {"ωB97M-V": 4.5, "PBE0-D3(BJ)": 2.7, "r²SCAN-D4": 2.7, "LC-ωPBE-D3(BJ)": 1.3, "ωB97M-V in C-PCM": 5.6}}], "net_reaction": {"about": "That bond's reaction with the neutral reagent, between separate molecules in the continuum with no explicit water, each at 1 mol/L but for water, which is pure. Against eight measured equilibria, ωB97M-V's net reactions are 28 kJ/mol (109%) too favourable for the four in which HF replaces a borate's OH, and 6 (47%) off on average for the rest.", "smiles": "O + [SiH3][SiH2][SiH3] >> O[SiH2][SiH3] + [SiH4]", "free_energy_at_25_C_kJ_per_mol": {"ωB97M-V": -72.9, "PBE0-D3(BJ)": -51.1, "r²SCAN-D4": -63.9, "LC-ωPBE-D3(BJ)": -58.8, "CCSD(T)": -66.5, "ωB97M-V in C-PCM": -77.0}, "energy_without_thermal_terms_by_ωB97M-V_kJ_per_mol": -57.0}, "starts_in_the_search": 8356, "series": ["Si–SiH₃, with H or SiH₃ on the centre, in which what changes is the number of SiH₃ groups on the centre", "Si(SiH₃)–SiH₃, with H or OH on the centre, in which what changes is the number of OH groups on the centre", "Si(SiH₃)–SiH₃, with H or F on the centre, in which what changes is the number of F groups on the centre", "MH₂ with two M′H₃ groups, one of which leaves, in which what changes is the elements M and M′", "SiH₂(SiH₃)–SiH₃ with each etchant"], "structures_ang": {"the separate cluster": ["Si 0.111 -1.782 0.814", "Si -0.860 0.305 0.353", "Si 0.521 1.559 -1.073", "H 0.327 -2.533 -0.451", "H 1.427 -1.596 1.481", "H -0.759 -2.597 1.703", "H -2.189 0.105 -0.289", "H -1.071 1.049 1.626", "H -0.070 2.893 -1.359", "H 0.709 0.839 -2.360", "H 1.854 1.757 -0.445"], "the reactants' complex": ["Si -3.317 -0.433 -2.207", "Si -3.436 0.086 0.080", "Si -3.047 -1.844 1.356", "O 1.663 -1.054 2.847", "C 1.304 2.115 -0.082", "N 1.140 1.141 -1.210", "C 2.434 1.014 -1.955", "C 0.748 -0.199 -0.663", "C 0.076 1.636 -2.142", "O -0.420 0.524 2.927", "O 3.824 -0.024 1.807", "O 1.248 -3.163 1.372", "H -4.436 -1.341 -2.573", "H -2.035 -1.121 -2.511", "H -3.406 0.790 -3.047", "H -4.782 0.640 0.396", "H -2.420 1.121 0.416", "H -4.029 -2.898 0.983", "H -1.683 -2.362 1.077", "H -3.170 -1.580 2.813", "H -0.600 0.777 2.011", "H 0.344 2.205 0.439", "H 2.074 1.734 0.599", "H 1.604 3.083 -0.500", "H 3.202 0.653 -1.262", "H 2.708 2.001 -2.347", "H 2.295 0.301 -2.776", "H 1.536 -0.543 0.015", "H -0.197 -0.092 -0.119", "H 0.628 -0.897 -1.500", "H -0.050 0.905 -2.949", "H 0.390 2.605 -2.546", "H -0.856 1.746 -1.575", "H 0.392 -0.088 2.880", "H 1.855 -1.330 3.755", "H 2.981 -0.428 2.212", "H 3.743 -0.185 0.856", "H 0.305 -3.148 1.156", "H 1.392 -2.347 1.965"], "saddle 1": ["Si -1.721 2.522 3.143", "Si -0.659 1.821 1.177", "Si -1.460 2.789 -0.799", "O -2.484 0.550 0.961", "C 3.316 -1.593 -2.224", "N 2.303 -0.881 -1.379", "C 2.994 0.136 -0.521", "C 1.310 -0.191 -2.265", "C 1.591 -1.872 -0.508", "O -2.060 -1.149 -0.985", "O -1.478 -3.100 0.939", "O -2.525 -1.299 2.806", "H -1.055 3.692 3.791", "H -3.136 2.919 2.898", "H -1.749 1.435 4.163", "H -0.071 0.458 1.138", "H 0.662 2.599 1.318", "H -0.694 4.002 -1.215", "H -1.409 1.844 -1.949", "H -2.882 3.212 -0.655", "H -2.273 -0.458 -0.273", "H 4.035 -2.088 -1.561", "H 3.824 -0.856 -2.856", "H 2.794 -2.333 -2.842", "H 3.713 -0.384 0.123", "H 3.511 0.849 -1.174", "H 2.240 0.650 0.085", "H 1.844 0.534 -2.890", "H 0.815 -0.946 -2.887", "H 0.574 0.317 -1.632", "H 0.858 -1.333 0.102", "H 1.087 -2.602 -1.152", "H 2.331 -2.369 0.129", "H -1.649 -2.506 0.173", "H -2.900 -1.314 -1.437", "H -1.798 -2.560 1.697", "H -3.319 1.039 0.911", "H -2.526 -0.544 2.125", "H -1.953 -0.991 3.524"], "intermediate 1": ["Si 0.880 3.302 1.311", "Si -1.139 1.774 1.291", "Si -1.859 2.861 -0.661", "O -2.503 0.508 1.341", "C 2.775 -1.783 -1.942", "N 1.880 -1.048 -0.992", "C 2.712 -0.336 0.032", "C 1.060 -0.047 -1.749", "C 0.967 -2.022 -0.308", "O -2.547 -0.935 -0.947", "O -2.263 -3.321 0.522", "O -1.969 -1.693 2.800", "H 1.780 3.315 0.101", "H 0.644 4.772 1.555", "H 1.848 2.948 2.415", "H -0.189 0.626 1.230", "H -1.546 2.365 2.604", "H -1.908 4.337 -0.439", "H -0.878 2.641 -1.764", "H -3.195 2.474 -1.210", "H -2.579 -0.376 -0.123", "H 3.366 -2.510 -1.372", "H 3.433 -1.057 -2.433", "H 2.149 -2.295 -2.683", "H 3.313 -1.080 0.570", "H 3.362 0.380 -0.485", "H 2.040 0.185 0.723", "H 1.739 0.657 -2.244", "H 0.452 -0.581 -2.489", "H 0.416 0.480 -1.038", "H 0.316 -1.467 0.377", "H 0.368 -2.532 -1.070", "H 1.580 -2.744 0.245", "H -2.391 -2.573 -0.103", "H -3.402 -0.795 -1.379", "H -2.121 -2.859 1.378", "H -3.379 0.879 1.532", "H -2.160 -0.849 2.304", "H -1.054 -1.602 3.103"], "held point 1": ["Si 2.634 -1.573 -0.145", "Si 2.537 0.765 -0.456", "Si 2.888 -1.605 -3.925", "O 2.118 1.542 0.960", "C -2.515 0.977 -0.714", "N -2.057 -0.407 -0.366", "C -1.284 -0.980 -1.516", "C -3.247 -1.274 -0.085", "C -1.185 -0.350 0.851", "O -0.786 1.900 3.528", "O 1.390 0.271 3.185", "O -0.094 3.168 1.188", "H 1.663 -2.311 -0.987", "H 2.294 -1.872 1.279", "H 4.001 -2.103 -0.386", "H 3.852 1.299 -0.898", "H 1.528 1.135 -1.481", "H 3.260 -3.070 -3.662", "H 1.375 -1.852 -4.004", "H 3.123 -1.666 -5.442", "H 1.902 1.012 1.780", "H -3.072 1.384 0.139", "H -3.159 0.918 -1.599", "H -1.632 1.593 -0.921", "H -1.941 -1.015 -2.393", "H -0.951 -1.988 -1.245", "H -0.421 -0.334 -1.712", "H -3.804 -0.839 0.753", "H -2.892 -2.279 0.171", "H -3.874 -1.308 -0.984", "H -0.829 -1.362 1.076", "H -0.341 0.315 0.646", "H -1.776 0.044 1.685", "H -0.597 2.445 2.723", "H -0.686 2.508 4.276", "H 1.085 -0.624 2.972", "H 0.570 0.788 3.392", "H 0.737 2.658 1.030", "H 0.189 4.089 1.286"], "intermediate 2": ["Si -1.584 -0.816 3.190", "Si 0.733 -0.637 2.827", "Si -1.175 -2.665 -0.223", "O 1.173 -1.175 1.315", "C -0.403 1.997 -0.039", "N -1.254 1.807 -1.257", "C -2.540 1.141 -0.867", "C -1.548 3.139 -1.877", "C -0.527 0.943 -2.244", "O 2.745 0.280 -0.413", "O 3.242 -3.095 1.014", "O 4.577 -1.657 -1.033", "H -2.366 -0.027 2.204", "H -2.053 -2.226 3.162", "H -1.877 -0.268 4.546", "H 1.460 -1.413 3.868", "H 1.150 0.785 2.960", "H -1.175 -2.746 -1.744", "H -2.625 -2.245 -0.033", "H -1.341 -4.150 0.072", "H 0.406 -1.651 0.770", "H -0.181 1.011 0.381", "H 0.525 2.499 -0.336", "H -0.958 2.607 0.683", "H -3.147 1.002 -1.769", "H -2.304 0.173 -0.411", "H -3.060 1.784 -0.149", "H -0.599 3.610 -2.158", "H -2.078 3.755 -1.141", "H -2.173 2.980 -2.764", "H 0.413 1.440 -2.514", "H -0.325 -0.026 -1.773", "H -1.161 0.814 -3.129", "H 2.134 -0.207 0.191", "H 2.185 0.596 -1.138", "H 3.782 -2.675 0.310", "H 2.517 -2.453 1.161", "H 5.452 -1.331 -0.772", "H 3.961 -0.899 -0.872"], "saddle 2": ["Si -1.687 -1.212 3.181", "Si 0.521 -0.541 2.706", "Si -1.051 -2.677 -0.385", "O 1.029 -1.082 1.234", "C -0.082 2.377 -0.273", "N -1.156 1.917 -1.211", "C -2.264 1.285 -0.424", "C -1.690 3.090 -1.976", "C -0.589 0.911 -2.167", "O 2.715 0.200 -0.463", "O 3.026 -3.056 1.179", "O 4.502 -1.816 -0.911", "H -2.684 -0.585 2.275", "H -1.853 -2.689 3.106", "H -2.022 -0.793 4.572", "H 1.409 -1.066 3.783", "H 0.593 0.946 2.778", "H -0.809 -2.808 -1.877", "H -2.495 -2.224 -0.393", "H -1.231 -4.136 -0.016", "H 0.237 -1.665 0.612", "H 0.298 1.507 0.272", "H 0.720 2.838 -0.861", "H -0.517 3.106 0.422", "H -3.037 0.942 -1.122", "H -1.854 0.438 0.136", "H -2.674 2.034 0.264", "H -0.867 3.537 -2.546", "H -2.099 3.814 -1.262", "H -2.476 2.735 -2.653", "H 0.224 1.386 -2.730", "H -0.207 0.060 -1.591", "H -1.387 0.586 -2.845", "H 2.062 -0.227 0.151", "H 2.190 0.491 -1.223", "H 3.615 -2.716 0.472", "H 2.319 -2.375 1.236", "H 5.375 -1.498 -0.638", "H 3.901 -1.034 -0.813"], "the products' complex": ["Si 2.355 2.649 -0.588", "Si 0.327 2.017 -1.624", "Si 3.085 -0.938 -2.775", "O -3.454 1.669 2.053", "C 0.804 -0.861 1.100", "N -0.310 -1.841 0.888", "C -0.738 -1.806 -0.549", "C -1.471 -1.472 1.762", "C 0.162 -3.220 1.236", "O -3.295 1.006 -0.683", "O -0.892 1.972 -0.577", "O -0.747 2.459 1.967", "H 2.746 1.725 0.513", "H 3.494 2.691 -1.551", "H 2.248 4.011 0.013", "H 0.571 0.704 -2.307", "H 0.115 2.987 -2.750", "H 1.877 -1.777 -2.959", "H 3.049 0.210 -3.712", "H 4.294 -1.755 -3.052", "H -2.524 1.975 2.139", "H 1.640 -1.137 0.448", "H 0.435 0.138 0.847", "H 1.107 -0.901 2.153", "H -1.560 -2.519 -0.684", "H -1.068 -0.789 -0.787", "H 0.118 -2.085 -1.173", "H -1.804 -0.464 1.493", "H -2.276 -2.198 1.596", "H -1.141 -1.499 2.807", "H -0.663 -3.922 1.070", "H 1.012 -3.469 0.589", "H 0.467 -3.228 2.289", "H -3.513 1.414 1.105", "H -3.828 1.594 -1.237", "H 3.141 -0.444 -1.379", "H -2.354 1.385 -0.719", "H -0.755 2.303 0.964", "H -0.655 3.416 2.074"]}, "run_times": ["search by a learned potential (OrbMol-v2) plus a model of solvation (39 atoms): 1,403 s on 32 vCPUs (AMD EPYC).", "convergence of saddles, with the descents to their ends, by B3LYP-D4 in C-PCM water, in PySCF, 3 runs (39 atoms): 1,284 to 2,101 s each on 16 vCPUs (AMD EPYC, Intel Xeon).", "relaxation of the lowest candidates by B3LYP-D4 in C-PCM water, in PySCF, 5 runs (39 atoms): 140 to 1,394 s each on 16 vCPUs (AMD EPYC).", "vibrations by B3LYP-D4 in C-PCM water, in PySCF, 7 runs (39 atoms): 1,012 to 2,135 s each on 32 vCPUs (AMD EPYC, Intel Xeon).", "search by a learned potential (OrbMol-v2) plus a model of solvation, 2 runs (11 to 28 atoms): 46 to 2,044 s each on 16 vCPUs (AMD EPYC).", "relaxation of the lowest candidates by B3LYP-D4 in C-PCM water, in PySCF, 4 runs (3 to 11 atoms): 15 to 43 s each on 4 vCPUs (AMD EPYC).", "vibrations by B3LYP-D4 in C-PCM water, in PySCF, 4 runs (3 to 11 atoms): 7 to 121 s each on 4 vCPUs (AMD EPYC).", "relaxation of the lowest candidates by B3LYP-D4 in C-PCM water, in PySCF (28 atoms): 419 s on 8 vCPUs (AMD EPYC).", "vibrations by B3LYP-D4 in C-PCM water, in PySCF (28 atoms): 659 s on 16 vCPUs (AMD EPYC).", "search by a learned potential (OrbMol-v2) plus a model of solvation, 3 runs (3 to 9 atoms): 10 to 26 s each on 4 vCPUs (AMD EPYC).", "def2-TZVPD single points in PySCF, in four functionals in SMD water, and in ωB97M-V also in C-PCM and a vacuum, 7 runs (39 atoms): 851 to 1,206 s each on 8 vCPUs (AMD EPYC, Intel Xeon).", "def2-TZVPD single points in PySCF, in four functionals in SMD water, and in ωB97M-V also in C-PCM and a vacuum, 5 runs (3 to 28 atoms): 18 to 758 s each on 4 vCPUs (AMD EPYC)."]}